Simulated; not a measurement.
{"formula": "CoNi5Pt2", "space_group": "C2/m", "property": "magnetocrystalline anisotropy and orbital moments", "method": {"name": "r²SCAN with spin–orbit coupling, in the projected form, by second variation, summed by tetrahedra, without the spins' canting", "program": "dft", "known_error": "On 20 ferromagnetic metals in our tests, given their measured structures and orders, it had the measured easy direction for 16 and the anisotropy constant within a factor of two for 10, but another order can reverse its sign. r²SCAN has no unique form for spins that can tilt. On 60 random magnets with small cells, in the DFT code but with smearing, older PAW data and coarser k-meshes, the spin–orbit part in its multicollinear form, which we trust less, differed from the projected form's by a median of 21%, and had the other sign for 6."}, "notes": ["The anisotropy field is 2K/M, the magnetic hardness is √(K/μ₀M²), and the bound on the energy product is for a coercivity as large as that field.", "With so heavy an element, second variation can be a third off a self-consistent result.", "The anisotropy is for 0 K, and includes the dipolar energy. We haven't tested the orbital moments against measurements.", "An element's sites are numbered as they come in the structure.", "The remaining notes are on the crystal's structure and ground state.", "r²SCAN puts the magnetic metals Cr, Fe and Co too low in energy beside many of their compounds, so one that has been made can seem unstable, most of all where that element is among its competing phases.", "r²SCAN can give a metal moments that are too large, or that the real one lacks, and can choose the wrong order."], "values": {"anisotropy_constant_MJ_per_m3": 2.93, "anisotropy_energy_meV_per_magnetic_atom": 0.29, "easy_axis": "[1 0 0.23]", "hard_axis": "b", "direction_is_clear_of_the_k_point_error": true, "anisotropy_field_T": 9.0, "magnetic_hardness_parameter": 2.33, "bound_on_the_energy_product_kJ_per_m3": 135, "spin_magnetisation_T": 0.82, "orbital_moments_μB": {"spins along [1 0 0.23]": {"Co": 0.083, "Ni1": 0.047, "Ni2": 0.035, "Ni3": 0.035, "Ni4": 0.032, "Ni5": 0.047, "Pt1": 0.106, "Pt2": 0.104}, "spins along [−0.41 0 1]": {"Co": 0.067, "Ni1": 0.032, "Ni2": 0.05, "Ni3": 0.045, "Ni4": 0.001, "Ni5": 0.025, "Pt1": 0.123, "Pt2": 0.131}}}, "structure": {"cell": {"a": 8.129, "b": 3.602, "c": 13.137, "beta": 97.17}, "sites": [["Co", "4i", 0.0912, 0, 0.2182], ["Ni", "4i", 0.0299, 0, 0.4086], ["Ni", "4i", 0.1517, 0, 0.0311], ["Ni", "4i", 0.3504, 0, 0.4702], ["Ni", "4i", 0.4097, 0, 0.2811], ["Ni", "4i", 0.4703, 0, 0.089], ["Pt", "4i", 0.2173, 0, 0.8471], ["Pt", "4i", 0.2826, 0, 0.6519]], "relaxed_in": "r²SCAN", "starting_structure": "a calculated one from the Alexandria database"}, "ground_state": {"method": "r²SCAN", "program": "dft", "energy_above_hull_meV_per_atom": 25, "magnetic_order": "ferromagnetic"}, "notes_on_the_results": {"notes": ["Spin–orbit coupling is added to the collinear state by second variation. In r²SCAN the spin moments within atomic spheres are Co 2.07, Ni1 0.92, Ni2 0.87, Ni3 0.86, Ni4 0.86, Ni5 0.89, Pt1 0.40, Pt2 0.39 μB. The magnetic atoms are taken to be those of Co, Ni1, Ni2, Ni3, Ni4 and Ni5.", "The easiest direction is [1 0 0.23]. Spins along [−0.41 0 1] cost 0.291 meV per magnetic atom more, and along b, the hardest, 0.537. The barrier between the first two is K = 2.93 MJ/m³, to within about 0.08 from the k-points and how they are summed.", "In meV per magnetic atom, the energy along [−0.41 0 1] less that along [1 0 0.23] is made of +0.304 from spin–orbit coupling in second variation with smearing, −0.012 from removing the smearing and −0.001 from the dipolar fields between the atoms (without a sample's shape). Half the change in each element's spin–orbit energy is Co −0.027, Ni −0.039, Pt +0.359. That splits what two elements cause together equally between them, and would add up to the first part if second order were exact.", "Orbital moments are means over a site's atoms, projected on orthogonalised (Löwdin) atomic orbitals, in second variation, and positive where parallel to the atom's spin.", "The dipolar part is summed over the spin density of the run without spin–orbit coupling. It leaves out each atom's field on itself, taking an atom to be all the points that lie nearest to it.", "In its projected form, r²SCAN sees the spin density only along the direction that is being tested, so a tilt of the spins away from that direction has no exchange field. Symmetry lets the spins cant when they lie along some of these directions. The projected form leaves out the energy of that canting, which can exceed the whole anisotropy, and reverse its sign.", "The finest k-mesh has 6,075 points. The directions' energies are summed on it by tetrahedra, which have no smearing but converge more slowly with the k-mesh. The density, the spin and orbital moments and the elements' shares have a Gaussian smearing of 0.1 eV. The PAW data and the cutoff, of 627 eV, are the defaults of the DFT code."]}, "run_times": {"this_property": ["r²SCAN single point (16 atoms, 225 k-points, spin-polarised): 94 s on 8 vCPUs (Intel Xeon).", "NumPy and SciPy, dipolar sum over the spin density: 8 s on 8 vCPUs (Intel Xeon).", "r²SCAN single point with force-theorem magnetic anisotropy, continued from the converged state, 2 runs (16 atoms, 225 k-points, spin-polarised): 21 min (1,800-point k-mesh for the non-self-consistent bands) and 44 min (6,075-point k-mesh for the non-self-consistent bands) on 8 vCPUs (Intel Xeon).", "Together these used 8.9 vCPU-hours."]}}